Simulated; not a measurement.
{"formula": "K3CeNp2Se6", "space_group": "C2/m", "property": "magnetic ground state among collinear orders", "method": {"name": "r²SCAN+rVV10", "program": "dft", "known_error": "On compounds of Ce, Yb and the actinides in our tests, it told rightly whether a magnet has a net moment or is an antiferromagnet in 29 of 41, and gave moments to 30 of 43 that have no magnetic order."}, "notes": ["The moments are spins alone, and a site's is that within a sphere whose radius is about 0.4 of its atom's shortest bond.", "A label such as Se1 counts that element's sites, in the structure's order.", "r²SCAN leaves the 4f electron of trivalent Ce at the Fermi level, which can make an insulator a metal. A partly filled 4f shell has several states in r²SCAN, and a calculation can end in one that is up to 0.1 eV per atom above the lowest.", "A partly filled 5f shell has several states in r²SCAN, and a calculation can end in one that is up to 0.1 eV per atom above the lowest, with another gap and another ranking of the magnetic orders.", "The moments on neptunium are the spins alone, without the orbital moment, which opposes the spin and is usually as large or larger. The real moments on neptunium, and their order, may be quite different, or they may vanish.", "r²SCAN puts the filled 5f levels of neptunium too high and the empty ones too low, so the real gap may be much wider than r²SCAN's.", "The moment on Ce is the spin alone, without the orbital moment, which opposes the spin and is usually larger."], "caution": "Some of these results are doubtful; see the notes after them.", "values": {"magnetic_order": "ferromagnetic", "kind_of_order_is_decided_in_this_method": false, "net_moment_μB_per_formula_unit": 9.0, "magnetisation_T": 0.29, "site_moments_μB": {"Ce": 1.04, "Np": 3.75, "Se1": -0.04, "Se2": -0.04}, "list_of_orders": [{"order": "spins opposed in 1/3 of the Np–Np pairs at 4.33 Å, all of the Ce–Ce pairs at 7.95 Å and half of the Ce–Np pairs at 4.33 Å", "energy_meV_per_magnetic_atom": -130}, {"order": "spins opposed in 2/3 of the Np–Np pairs at 4.33 Å, none of the Ce–Ce pairs at 7.95 Å and 2/3 of the Ce–Np pairs at 4.33 Å", "energy_meV_per_magnetic_atom": -128}, {"order": "spins opposed in all of the Np–Np pairs at 4.33 Å, none of the Ce–Ce pairs at 7.95 Å and half of the Ce–Np pairs at 4.33 Å", "energy_meV_per_magnetic_atom": -124}, {"order": "parallel spins", "energy_meV_per_magnetic_atom": 0}, {"order": "Ce opposed to Np (spins opposed in none of the Np–Np pairs at 4.33 Å, none of the Ce–Ce pairs at 7.95 Å and all of the Ce–Np pairs at 4.33 Å)", "energy_meV_per_magnetic_atom": 9.5}]}, "structure": {"cell": {"a": 7.496, "b": 12.969, "c": 7.95, "beta": 108.21}, "sites": [["K", "2a", 0, 0, 0], ["K", "4g", 0, 0.3343, 0], ["Ce", "2d", 0, 0.5, 0.5], ["Np", "4h", 0, 0.167, 0.5], ["Se", "4i", 0.2354, 0, 0.7129], ["Se", "8j", 0.2394, 0.3316, 0.7133]], "relaxed_in": "r²SCAN+rVV10", "starting_structure": "a calculated one from the Alexandria database"}, "ground_state": {"method": "r²SCAN+rVV10", "program": "dft", "energy_above_hull_meV_per_atom": 0}, "notes_on_the_results": {"notes": ["By their coarse meshes of k-points, the list's energies can be several meV off.", "The magnetic order is undecided, since the runs disagree on how the lowest states rank. One of them has opposed spins and no net moment, and the values are for another.", "This is the lowest state found from 14 collinear starts. The list's distances and energies, per Ce or Np atom, are from rougher runs with fewer k-points, on the structure relaxed from parallel spins. With the two compared states relaxed and with the full k-points, the best other state lies 195 meV per Ce or Np atom higher. The list leaves out further states, from −102 up.", "The rougher runs and the final ones disagree by far more than their k-points explain, so they probably reached different fillings of the orbitals. So the differences from parallel spins in the list aren't couplings of the spins, and the order is in doubt.", "Its bands and formation energy have no values with spin–orbit coupling, since the further runs for that didn't find the crystal's gap again, even without the coupling.", "The sizes of their spin moments in μB with the coupling, and in brackets without it, are: Ce 1.05 (1.06), Np 3.59 (3.74), net 8.73 (9.00) per formula unit."]}}